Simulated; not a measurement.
{"molecule": "Mo(CO)5(CNMe)", "what": "How pentacarbonyl(methyl isocyanide)molybdenum ionises, takes up an electron and breaks into ions, in the gas", "formula": "C7H3MoNO5", "ligands": {"CO": "carbonyl", "CNMe": "methyl isocyanide"}, "about": "Each species is calculated as one molecule in vacuum, in its lowest form found. Molecules are chosen to fill series, and some have never been made.", "series": ["The ions of M(CO)5(CNMe), in the gas", "The ions of Mo(CO)5L (L neutral), in the gas", "The ions of Mo(CO)ₙ(CNMe), in the gas", "Ions by the loss of CO from M(CO)5(CNMe), in the gas", "Ions by the loss of CO from Mo(CO)5L (L neutral), in the gas", "Ions by the loss of CO from Mo(CO)ₙ(CNMe), in the gas", "Ions by the loss of CNMe from M(CO)5(CNMe), in the gas", "Ions by the loss of L from Mo(CO)5L (L neutral), in the gas", "Ions by the loss of CNMe from Mo(CO)ₙ(CNMe), in the gas"], "method": {"program": "PySCF 2.15.1, with density fitting. Our own code converges most of its orbitals, by direct minimisation, moves the atoms, and does some of its sums in a faster order.", "structures": "Relaxed in ωB97X-D3(BJ) and def2-TZVP (def2-SVP on C and H past 12 atoms), with core potentials beyond Kr, and with diffuse s and p functions for an anion. Differences of its forces gave the harmonic vibrations. Hirshfeld's charges and spins rest on spherical, spin-restricted Hartree–Fock atoms in their ground configurations, with fractional fillings.", "search": "A neutral's shapes, conformers and spins were searched with the learned potential OrbMol-v2, and then with DFT. Each ion was relaxed in its likely spins, first in def2-SVP, from the neutral's structure, from forms that the potential proposed and, with up to 8 atoms, from stretched and bent ones. It's the lowest form that any start reached, even if its bonds changed. Other isomers weren't searched for, and may lie lower.", "energies": "Differences of single points on those structures, with all electrons and scalar relativity (X2C), in x2c-TZVPPall with diffuse s, p and d functions (on H, x2c-TZVPall with a diffuse s). Each electronic state is the lowest found in ωB97X-D3(BJ), and the other methods start from it. Open shells are unrestricted, and so is a singlet where that was found to lower it. The main method is ωB97M-V, whose VV10 term is added after convergence, and B2GP-PLYP is a double hybrid. Each species has the spin that is lowest in ωB97M-V, unless all three other functionals put another lower. PBE0, and r²SCAN more so, tend to spread a hole or an extra electron too widely, which makes such ions too stable. An anion counts only if it holds its electron, in ωB97M-V and at its own structure, since the energy of one that doesn't depends on the basis.", "shared_terms": "Every method's value includes the same spin–orbit shift, from two-component X2C with Boettger's screening, in a split-valence basis, with 30% exact and 70% non-collinear Slater exchange, whose spin part is scaled where a transition metal's spin would otherwise change. In tests that scaling itself lowered a state by up to 0.14 eV (2% of an ionisation energy), and which states had it isn't recorded. The shift can also miss much of a degenerate level's lowering, which matters most in small radicals of heavy metals. Adiabatic values and thresholds are for 0 K, with the same unscaled zero-point energies. Vertical ones have none. An affinity is positive where the anion lies below the neutral.", "neutrals_whose_search_was_refined_in_PBE0-D3(BJ)_in_dft": ["Mo(CO)5(CNMe)", "Mo(CO)4(CNMe)", "CO", "Mo(CO)5", "CNMe"]}, "checks_against_measurements": ["On 24 measured vertical ionisation energies of transition metals' compounds (d⁰ and d¹⁰ halides and oxides, metallocenes and two carbonyls), ωB97M-V is off by a mean of 0.22 eV (2.3%), which passes the limit of 5% that was set beforehand, as do its trends. Its mean signed error is -0.7%, and its largest is 0.64 eV. Its differences between related molecules are 32% off, and 27 of the 30 that are clearly not zero have the right sign. The other methods' mean errors are PBE0-D3(BJ) 3.5% on 24, r²SCAN-D4 4.2% on 24, B2GP-PLYP-D3(BJ) 4.2% on 24, CCSD(T) 1.6% on 16.", "On 23 measured adiabatic ionisation energies of transition metals' compounds (small oxides, carbonyls, Cp compounds and three monofluorides), ωB97M-V is off by a mean of 0.22 eV (2.9%), which passes the limit of 5% that was set beforehand, as do its trends. It had no case like this one, so this counts as unchecked.", "On 16 measured thresholds of dissociative ionisation (of halomethanes, three hydrides and three carbonyls), ωB97M-V is off by a mean of 0.25 eV (2.1%), which passes the limit of 3% that was set beforehand, as do its trends. It had no case like this one, so this counts as unchecked.", "Vertical affinities and the other thresholds have no check of their own."], "check_of_the_search": "120 of these molecules, of up to 25 atoms, were drawn at random and calculated again from other starts, with twice the search. Of 63 main-group ones, 59 kept their ionisation energies and adiabatic affinity within 0.05 eV (about 0.5% of an ionisation energy), and in 1 a value changed by over 0.2 eV or only one search found the ion. Of 57 with a transition metal, 54 kept their ionisation energies and adiabatic affinity within 0.05 eV (about 0.5% of an ionisation energy), and in none a value changed by over 0.2 eV or only one search found the ion.", "check_in_a_second_code": "Psi4 1.11 repeated ωB97M-V's single points for 56 small molecules drawn at random, from its own first guess and with no search for the electronic state. Of 99 adiabatic ionisation energies and affinities, 88 agree within 0.02 eV (about 0.2% of an ionisation energy, or 1% of an affinity), and 9 differ by over 0.1 eV. In 8 of those Psi4's total energies are the higher, as they would be if it stopped in a higher state. The median difference is 0.3 meV. ", "doubts": ["Some of these results are doubtful; see the notes after them."], "ionisation": {"vertical_ionisation_energy": {"eV": {"ωB97M-V": 7.49, "PBE0-D3(BJ)": 7.81, "r²SCAN-D4": 7.91, "B2GP-PLYP-D3(BJ)": 7.87}, "agreement": "They agree on its sign, and span 0.42 eV (6% of ωB97M-V's).", "of_which_eV": {"spin–orbit": -0.01}}, "adiabatic_ionisation_energy": {"eV": {"ωB97M-V": 7.15, "PBE0-D3(BJ)": 7.6, "r²SCAN-D4": 7.76, "B2GP-PLYP-D3(BJ)": 7.7}, "agreement": "They agree on its sign, and span 0.61 eV (9% of ωB97M-V's).", "of_which_eV": {"zero-point": -0.03, "spin–orbit": 0.0}}, "the_ion's_relaxation_from_the_neutral's_structure_in_ωB97M-V_eV": -0.32, "the_orbital_that_is_emptied_in_ωB97M-V": {"percent_on": {"Mo 4d": 65, "O 2p": 16, "C 2p": 12, "N 2p": 4}, "rms_radius_Å": 1.9, "without_that_electron_it_is_a": "doublet"}}, "attachment": {"notes": ["At the neutral's structure, Mo(CO)5(CNMe)⁻ isn't bound in these calculations, so no vertical affinity is given.", "The lowest form found of Mo(CO)5(CNMe)⁻ doesn't hold its electron in ωB97M-V.", "With its dipole of 6.3 D in ωB97M-V, the neutral probably does hold an electron at its own structure, in a diffuse orbital, by up to a few tenths of an eV."]}, "breaking": {"a_threshold_is": "The least energy that an electron has to bring, for two parts at rest in their lowest forms. An ion can appear later than that, since no barrier or rate of breaking is calculated, and attachment happens only at the molecule's resonances, which aren't calculated either. A negative threshold means that the step gives out energy. To break a bond into neutrals or an ion pair, an electron usually has to excite the molecule first, which can take several eV more than the energy given. Only the breaks that are listed were calculated, and another, such as one within a ligand or the loss of H2 or HX, may need less.", "breaks": [{"parts": [{"species": "Mo(CO)4(CNMe)", "name": "tetracarbonyl(methyl isocyanide)molybdenum", "spins": {"Mo(CO)4(CNMe)": "singlet", "Mo(CO)4(CNMe)⁺": "doublet", "Mo(CO)4(CNMe)⁻": "doublet"}, "in_ωB97M-V_eV": {"adiabatic ionisation energy": 7.02, "adiabatic electron affinity": 1.27}}, {"species": "CO", "name": "carbon monoxide", "spins": {"CO": "singlet", "CO⁺": "doublet"}, "in_ωB97M-V_eV": {"adiabatic ionisation energy": 14.21}, "notes": ["No form of CO⁻ was found that holds its electron and lies less than 1 eV above CO, in ωB97X-D3(BJ) and without zero-point energy."]}], "thresholds": [{"bond dissociation energy at 0 K": "Mo(CO)5(CNMe) → Mo(CO)4(CNMe) + CO", "eV": {"ωB97M-V": 1.57, "PBE0-D3(BJ)": 1.74, "r²SCAN-D4": 1.74, "B2GP-PLYP-D3(BJ)": 1.75}, "agreement": "They agree on its sign, and span 0.18 eV (11% of ωB97M-V's).", "of_which_eV": {"zero-point": -0.09, "spin–orbit": 0.0}}, {"dissociative ionisation": "e⁻ + Mo(CO)5(CNMe) → Mo(CO)4(CNMe)⁺ + CO + 2 e⁻", "eV": {"ωB97M-V": 8.58, "PBE0-D3(BJ)": 9.18, "r²SCAN-D4": 9.35, "B2GP-PLYP-D3(BJ)": 9.31}, "agreement": "They agree on its sign, and span 0.77 eV (9% of ωB97M-V's).", "of_which_eV": {"zero-point": -0.12, "spin–orbit": -0.01}, "dissociation_energy_of_Mo(CO)5(CNMe)⁺_into_these_in_ωB97M-V_eV": 1.43}, {"dissociative ionisation": "e⁻ + Mo(CO)5(CNMe) → Mo(CO)4(CNMe) + CO⁺ + 2 e⁻", "eV": {"ωB97M-V": 15.78, "PBE0-D3(BJ)": 15.72, "r²SCAN-D4": 15.58, "B2GP-PLYP-D3(BJ)": 15.77}, "agreement": "They agree on its sign, and span 0.20 eV (1% of ωB97M-V's).", "of_which_eV": {"zero-point": -0.08, "spin–orbit": 0.0}, "dissociation_energy_of_Mo(CO)5(CNMe)⁺_into_these_in_ωB97M-V_eV": 8.63}, {"dissociative attachment": "e⁻ + Mo(CO)5(CNMe) → Mo(CO)4(CNMe)⁻ + CO", "eV": {"ωB97M-V": 0.3, "PBE0-D3(BJ)": 0.23, "r²SCAN-D4": 0.07, "B2GP-PLYP-D3(BJ)": 0.29}, "agreement": "They agree on its sign, and span 0.23 eV (77% of ωB97M-V's).", "of_which_eV": {"zero-point": -0.14, "spin–orbit": 0.0}}, {"ion pair": "e⁻ + Mo(CO)5(CNMe) → Mo(CO)4(CNMe)⁻ + CO⁺ + e⁻", "eV": {"ωB97M-V": 14.51, "PBE0-D3(BJ)": 14.21, "r²SCAN-D4": 13.9, "B2GP-PLYP-D3(BJ)": 14.31}, "agreement": "They agree on its sign, and span 0.61 eV (4% of ωB97M-V's).", "of_which_eV": {"zero-point": -0.13, "spin–orbit": 0.0}}]}, {"parts": [{"species": "Mo(CO)5", "name": "pentacarbonylmolybdenum", "spins": {"Mo(CO)5": "singlet", "Mo(CO)5⁺": "doublet", "Mo(CO)5⁻": "doublet"}, "in_ωB97M-V_eV": {"adiabatic ionisation energy": 7.85, "adiabatic electron affinity": 1.77}}, {"species": "CNMe", "name": "methyl isocyanide", "spins": {"CNMe": "singlet", "CNMe⁺": "doublet", "CNMe⁻": "doublet"}, "in_ωB97M-V_eV": {"adiabatic ionisation energy": 11.43, "adiabatic electron affinity, to CNMe⁻ (as loosely held pieces)": -0.23}, "notes": ["CNMe⁻ has 1 stretched or broken N–C bond (3.40 Å). Without the long bond, its pieces are CN (Hirshfeld charge -0.92) and CH3 (Hirshfeld charge -0.08).", "In the search's def2-SVP, the lowest form with the neutral's bonds is a doublet 0.9 eV higher, which may not be a minimum."]}], "thresholds": [{"bond dissociation energy at 0 K": "Mo(CO)5(CNMe) → Mo(CO)5 + CNMe", "eV": {"ωB97M-V": 1.76, "PBE0-D3(BJ)": 1.93, "r²SCAN-D4": 1.92, "B2GP-PLYP-D3(BJ)": 2.01}, "agreement": "They agree on its sign, and span 0.25 eV (14% of ωB97M-V's).", "of_which_eV": {"zero-point": -0.07, "spin–orbit": 0.0}}, {"dissociative ionisation": "e⁻ + Mo(CO)5(CNMe) → Mo(CO)5⁺ + CNMe + 2 e⁻", "eV": {"ωB97M-V": 9.62, "PBE0-D3(BJ)": 10.23, "r²SCAN-D4": 10.41, "B2GP-PLYP-D3(BJ)": 10.41}, "agreement": "They agree on its sign, and span 0.79 eV (8% of ωB97M-V's).", "of_which_eV": {"zero-point": -0.1, "spin–orbit": -0.01}, "dissociation_energy_of_Mo(CO)5(CNMe)⁺_into_these_in_ωB97M-V_eV": 2.46}, {"dissociative ionisation": "e⁻ + Mo(CO)5(CNMe) → Mo(CO)5 + CNMe⁺ + 2 e⁻", "eV": {"ωB97M-V": 13.2, "PBE0-D3(BJ)": 13.11, "r²SCAN-D4": 12.98, "B2GP-PLYP-D3(BJ)": 13.27}, "agreement": "They agree on its sign, and span 0.29 eV (2% of ωB97M-V's).", "of_which_eV": {"zero-point": -0.07, "spin–orbit": 0.0}, "dissociation_energy_of_Mo(CO)5(CNMe)⁺_into_these_in_ωB97M-V_eV": 6.04}, {"dissociative attachment": "e⁻ + Mo(CO)5(CNMe) → Mo(CO)5⁻ + CNMe", "eV": {"ωB97M-V": -0.01, "PBE0-D3(BJ)": -0.07, "r²SCAN-D4": -0.22, "B2GP-PLYP-D3(BJ)": 0.05}, "agreement": "They leave its sign open, as one is within 0.05 eV of zero, and span 0.27 eV.", "of_which_eV": {"zero-point": -0.1, "spin–orbit": 0.0}}, {"dissociative attachment": "e⁻ + Mo(CO)5(CNMe) → Mo(CO)5 + CNMe⁻ (as loosely held pieces)", "eV": {"ωB97M-V": 2.0, "PBE0-D3(BJ)": 2.25, "r²SCAN-D4": 2.01, "B2GP-PLYP-D3(BJ)": 2.18}, "agreement": "They agree on its sign, and span 0.25 eV (12% of ωB97M-V's).", "of_which_eV": {"zero-point": -0.32, "spin–orbit": 0.0}}, {"ion pair": "e⁻ + Mo(CO)5(CNMe) → Mo(CO)5⁺ + CNMe⁻ (as loosely held pieces) + e⁻", "eV": {"ωB97M-V": 9.85, "PBE0-D3(BJ)": 10.55, "r²SCAN-D4": 10.5, "B2GP-PLYP-D3(BJ)": 10.59}, "agreement": "They agree on its sign, and span 0.74 eV (8% of ωB97M-V's).", "of_which_eV": {"zero-point": -0.35, "spin–orbit": -0.01}}]}], "notes": ["In ωB97M-V the lowest dissociative ionisation here is e⁻ + Mo(CO)5(CNMe) → Mo(CO)4(CNMe)⁺ + CO + 2 e⁻, at 8.58 eV. It's the lowest in the other methods too.", "In ωB97M-V the lowest dissociative attachment here is e⁻ + Mo(CO)5(CNMe) → Mo(CO)5⁻ + CNMe, at -0.01 eV. It's the lowest in the other methods too."]}, "structures": [{"species": "Mo(CO)5(CNMe)", "spin": "singlet", "in_ωB97X-D3(BJ)": {"parts": [{"part": "Mo", "count": 1, "Hirshfeld_charge_e": 0.17}, {"part": "CO", "count": 4, "distances_Å": {"Mo–C": 2.053}, "Hirshfeld_charge_e": -0.06}, {"part": "CO", "count": 1, "distances_Å": {"Mo–C": 2.029}, "Hirshfeld_charge_e": -0.09}, {"part": "CNMe", "count": 1, "distances_Å": {"Mo–C": 2.13}, "Hirshfeld_charge_e": 0.14}], "angles_degrees": {"C–Mo–C": [90, 180]}, "zero_point_energy_eV": 2.441, "atoms_Å": "Mo 0.000 0.000 0.000; C -0.379 -1.614 1.210; O -0.591 -2.511 1.887; C -1.579 1.001 0.850; O -2.453 1.561 1.328; C 1.570 -1.006 -0.859; O 2.445 -1.564 -1.337; C 0.368 1.611 -1.219; O 0.578 2.510 -1.892; C 1.252 0.768 1.399; O 1.961 1.201 2.188; C -1.306 -0.811 -1.474; N -2.014 -1.257 -2.280; C -2.874 -1.807 -3.268; H -2.603 -2.856 -3.451; H -2.774 -1.237 -4.203; H -3.916 -1.756 -2.921"}}, {"species": "Mo(CO)5(CNMe)⁺", "spin": "doublet", "⟨S²⟩_in_ωB97M-V": 0.75, "starts_relaxed": {"by the learned potential": 32, "by DFT": 2}, "in_ωB97X-D3(BJ)": {"parts": [{"part": "Mo", "count": 1, "Hirshfeld_charge_e": 0.31, "Hirshfeld_spin": 0.68}, {"part": "CO", "count": 4, "distances_Å": {"Mo–C": 2.098}, "Hirshfeld_charge_e": 0.07, "Hirshfeld_spin": 0.04}, {"part": "CO", "count": 1, "distances_Å": {"Mo–C": 2.113}, "Hirshfeld_charge_e": 0.1, "Hirshfeld_spin": 0.09}, {"part": "CNMe", "count": 1, "distances_Å": {"Mo–C": 2.17}, "Hirshfeld_charge_e": 0.29, "Hirshfeld_spin": 0.06}], "angles_degrees": {"C–Mo–C": [85, 89, 90, 91, 95, 179]}, "zero_point_energy_eV": 2.414, "atoms_Å": "Mo 0.000 0.000 0.000; C -0.472 -1.611 1.259; O -0.750 -2.469 1.941; C -1.636 0.938 0.921; O -2.523 1.422 1.427; C 1.609 -0.953 -0.951; O 2.475 -1.450 -1.481; C 0.443 1.596 -1.289; O 0.695 2.441 -1.997; C 1.307 0.788 1.461; O 2.009 1.206 2.240; C -1.331 -0.827 -1.500; N -2.034 -1.272 -2.298; C -2.903 -1.828 -3.288; H -2.605 -2.869 -3.472; H -2.811 -1.242 -4.212; H -3.936 -1.793 -2.917"}}], "notes_on_the_results": {"doubts": ["ωB97M-V lies 0.65 eV outside the other functionals' range for e⁻ + Mo(CO)5(CNMe) → Mo(CO)5⁺ + CNMe⁻ (as loosely held pieces) + e⁻ (and over 0.3 eV for the vertical ionisation energy, the adiabatic ionisation energy and 2 more thresholds), so the main value is unsure. In smaller compounds of transition metals where it did so, CCSD(T) usually lay towards the others."]}, "run_times": ["ωB97X-D3(BJ) relaxations of a neutral species, with its vibrations, and its single points in four functionals and with spin–orbit coupling, and its ions at that structure, its Hartree–Fock orbitals and its dipole in small fields, in PySCF, 2 runs (15 to 17 atoms): 1,351 to 1,617 s each on 16 vCPUs (AMD EPYC).", "search over the ions' shapes, conformers and spins, with the learned potential OrbMol-v2, 4 runs (6 to 17 atoms): 18 to 135 s each on 4 vCPUs (AMD EPYC, Intel Xeon).", "ωB97X-D3(BJ) relaxations of a cation, with its vibrations, and its single points in four functionals and with spin–orbit coupling, in PySCF, 2 runs (15 to 17 atoms): 1,250 to 1,737 s each on 16 vCPUs (AMD EPYC).", "ωB97X-D3(BJ) relaxations of an anion, in PySCF (17 atoms): 3,222 s on 16 vCPUs (AMD EPYC).", "ωB97X-D3(BJ) relaxations of an anion, with its vibrations, and its single points in four functionals and with spin–orbit coupling, in PySCF (15 atoms): 2,003 s on 16 vCPUs (AMD EPYC).", "ωB97X-D3(BJ) relaxations of a neutral species, with its vibrations, and its single points in four functionals and with spin–orbit coupling, and its ions at that structure, its Hartree–Fock orbitals and its dipole in small fields, in PySCF, 2 runs (2 to 6 atoms): 21 to 98 s each on 4 vCPUs (AMD EPYC).", "ωB97X-D3(BJ) relaxations of a cation, with its vibrations, and its single points in four functionals and with spin–orbit coupling, in PySCF, 2 runs (2 to 6 atoms): 26 to 166 s each on 4 vCPUs (AMD EPYC).", "ωB97X-D3(BJ) relaxations of an anion, in PySCF (2 atoms): 14 s on 4 vCPUs (AMD EPYC).", "ωB97X-D3(BJ) relaxations of a neutral species, with its vibrations, and its single points in four functionals and with spin–orbit coupling, and its ions at that structure, its Hartree–Fock orbitals and its dipole in small fields, in PySCF (11 atoms): 2,296 s on 8 vCPUs (Intel Xeon).", "ωB97X-D3(BJ) relaxations of a cation, with its vibrations, and its single points in four functionals and with spin–orbit coupling, in PySCF (11 atoms): 4,639 s on 8 vCPUs (AMD EPYC).", "ωB97X-D3(BJ) relaxations of an anion, with its vibrations, and its single points in four functionals and with spin–orbit coupling, in PySCF (11 atoms): 5,118 s on 8 vCPUs (Intel Xeon).", "ωB97X-D3(BJ) relaxations of an anion, with its vibrations, and its single points in four functionals and with spin–orbit coupling, in PySCF (6 atoms): 338 s on 4 vCPUs (AMD EPYC)."]}